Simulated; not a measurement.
{"formula": "Ba3MgNb2O9", "space_group": "P-3m1", "property": "relaxed structure and ground state", "method": {"name": "LDA", "program": "dft", "in_general": "The crystal is relaxed with density functional theory in a plane-wave PAW code, using LDA, the local density approximation, with spin. DFT starts from a learned potential's guess (PET-MAD or PET-OMat) where that lies near the starting structure, and from the starting structure too where the guess goes far. A few collinear magnetic orders are tried wherever a moment survives, and the relaxation keeps the starting symmetry unless such an order lowers it. All this is at 0 K, for perfectly ordered crystals, without zero-point energy, spin–orbit coupling, a Hubbard U or long-range dispersion forces.", "caveats": ["Its PAW files were made for PBE, and in tests two programs' LDA formation energies typically differed by 0.01 eV per atom, and by 0.02 in oxides."]}, "structure": {"cell": {"a": 5.696, "c": 6.992}, "sites": [["Ba", "1a", 0, 0, 0], ["Ba", "2d", "1/3", "2/3", 0.3347], ["Mg", "1b", 0, 0, 0.5], ["Nb", "2d", "1/3", "2/3", 0.8216], ["O", "3e", 0.5, 0, 0], ["O", "6i", 0.1705, 0.8295, 0.6735]], "relaxed_in": "LDA", "starting_structure": "a measured one from the Crystallography Open Database", "before_relaxation": {"space_group": "P-3m1", "cell": {"a": 5.775, "c": 7.088}, "sites": [["Ba", "1a", 0, 0, 0], ["Ba", "2d", "1/3", "2/3", 0.3319], ["Mg", "1b", 0, 0, 0.5], ["Nb", "2d", "1/3", "2/3", 0.8208], ["O", "3e", 0.5, 0, 0], ["O", "6i", 0.1706, 0.8294, 0.6743]]}}, "values": {"volume_Å3_per_atom": 13.1, "density_g_per_cm3": 6.48, "formation_energy_eV_per_atom": -3.306, "band_gap_eV": 2.88, "least_direct_gap_eV": 3.05, "magnetic_order": "none"}, "measured": ["Measured at an unlisted temperature: a = 5.775 Å and c = 7.088 Å (Lufaso, Chemistry of Materials, 2004; COD 4000398). The relaxed volume is 4.0% smaller. In the measured cell, the relaxed fractional coordinates put every atom within 0.02 Å of its measured place."], "notes_on_the_results": {"notes": ["Relaxed Ba₃MgNb₂O₉: space group P-3m1, 15 atoms in the primitive cell, 13.10 Å³ per atom, 6.48 g/cm³", "Neighbours: Ba1 has 12 O (6 at 2.84 and 6 at 2.85 Å) [BaO₁₂ cuboctahedron]. Ba2 has 12 O (6 at 2.85 and 6 at 2.86 Å) [BaO₁₂ cuboctahedron]. Mg has 6 O at 2.07 Å [MgO₆ octahedron]. Nb has 6 O (3 at 1.91 and 3 at 2.06 Å) [NbO₆ octahedron, angles 87 to 93°]. O1 has 2 Nb at 2.06 Å (180° apart) and 4 Ba (2 at 2.85 and 2 at 2.86 Å). O2 has 1 Nb at 1.91 Å, 1 Mg at 2.07 Å and 4 Ba (1 at 2.84, 2 at 2.85 and 1 at 2.86 Å). The shortest Ba–Nb distance is 3.40 Å, Ba–Mg 3.49 Å and Mg–Nb 3.98 Å.", "Formation energy: −3.306 eV per atom, from bcc Ba (space group Im-3m), hcp Mg (space group P6_3/mmc), bcc Nb (space group Im-3m) and O₂ molecules.", "Magnetism: no moments survive from a start with parallel spins.", "Band gap (LDA): 2.88 eV, indirect, from A to Γ. The least direct gap is 3.05 eV, at Γ."]}, "run_times": {"this_calculation": ["LDA single point, 2 runs (15 atoms): 11 s (4×4×4 k-mesh, spin-polarised) and 12 s (243 k-points) on 4 vCPUs (Intel Xeon).", "LDA relaxation (15 atoms, 4×4×4 k-mesh, 8 steps): 13 s on 4 vCPUs (Intel Xeon).", "LDA single point with band energies, 2 runs (15 atoms, 4×4×4 k-mesh): 6 s (bands at 7 k-points) and 12 s (bands at 39 k-points) on 4 vCPUs (Intel Xeon).", "Together these used 3.6 vCPU-minutes."]}}